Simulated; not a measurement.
{"formula": "Y3RhZn", "space_group": "Fmmm", "property": "orbital make-up of the electronic states", "method": {"name": "r²SCAN, with Löwdin's projections of the states", "program": "our DFT code", "known_error": "In our tests on 61 crystals, our DFT code and VASP agreed within 0.05 eV on a centre and 1 point on a share nine times in ten, but another choice of orbitals often changes a share by 10 to 60% of itself, and typically moves a centre by 0.1 eV, or by 0.3 for an early metal's d and 0.7 for a metal's p."}, "notes": ["Our DFT code projects the states on free atoms' orbitals, made orthogonal by Löwdin's method, and our own script averages over energy, so counts and shares are approximate.", "A shell's centre is the mean energy of the middle 80% of its filled states, over all its element's atoms, and its marks are the means around their 10% and 90% points. Its count includes its share of the bonds, so a formally empty shell has one too.", "In our tests against measurement (in arXiv:1505.05245 and arXiv:2007.11150), r²SCAN put the d states of Zn and Cd 1.6 to 3.2 eV too high.", "Energies are from the Fermi level, and states are counted down to −12 eV, or −17 for Y 4d and Zn 3d. A shell may have gaps between its marks, so its centre is a mean and needn't be a level. Weight in a distant band can pull a mark far out, and the centre too.", "Densities of states are of both spins, and are converged to about 5%, except beside narrow peaks and in dips. Those at the Fermi level are averaged over about 0.1 eV, so beside a steep edge they take in its tail.", "The rest of the states lies in shells that aren't named, such as most elements' outer s, or in no orbital, as between the atoms. Most metals' empty p shells aren't projected on, so their neighbours' counts and shares take in part of that weight.", "The d shell of Y is wide enough to take in part of the neighbours' states, so its weight in the filled states and at the Fermi level can be too high."], "values": {"filled_shells": {"Y 4d": {"electrons_per_atom": 2.2, "centre_eV": -1.77, "lower_mark_eV": -3.7, "upper_mark_eV": -0.3}, "Rh 4d": {"electrons_per_atom": 8.4, "centre_eV": -2.76, "lower_mark_eV": -3.4, "upper_mark_eV": -1.8}, "Zn 3d": {"electrons_per_atom": 9.9, "centre_eV": -7.12, "lower_mark_eV": -7.5, "upper_mark_eV": -6.9}}, "states_at_the_fermi_level_per_eV_per_atom": 0.51, "mean_states_per_eV_per_atom_in_ranges_from_the_fermi_level": {"−1.5 to 0 eV": 0.64, "−0.3 to 0 eV": 0.59, "0 to 0.3 eV": 0.66, "0 to 1.5 eV": 1.02}, "shares_at_the_fermi_level_percent": {"Y 4d": 77, "Rh 4d": 6, "the rest": 17}, "states_at_the_fermi_level_per_eV_per_atom_of_its_element": {"Y 4d": 0.65, "Rh 4d": 0.16, "Zn 3d": 0.011}}, "structure": {"cell": {"a": 6.306, "b": 9.328, "c": 16.154}, "sites": [["Y", "8i", 0, 0, 0.1971], ["Y", "16m", 0, 0.1858, 0.3981], ["Rh", "8f", 0.25, 0.25, 0.25], ["Zn", "8g", 0.1918, 0, 0]], "relaxed_in": "r²SCAN", "starting_structure": "a calculated one from the Alexandria database"}, "ground_state": {"method": "r²SCAN", "program": "our DFT code", "energy_above_hull_meV_per_atom": 46, "magnetic_order": "none"}, "notes_on_the_results": {"notes": ["Within 1.5 eV of the Fermi level the density of states, per eV and atom and averaged over about 0.1 eV, is highest (1.38) at +1.10 eV. Within 1.5 eV of the Fermi level it is lowest (0.48) at −0.05 eV."]}, "run_times": {"this_property": ["Our DFT code, r²SCAN single point with density of states (10 atoms, 7×7×7 k-mesh, 13×13×13 k-mesh for the density of states): 31 s on 16 vCPUs (AMD EPYC)."]}}